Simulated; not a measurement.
{"formula": "BaAg6Sn4", "space_group": "P-6m2", "property": "Bader charges", "method": {"name": "r²SCAN, with Bader's analysis of the density", "program": "our DFT code", "known_error": "In our tests on over 100 crystals, our DFT code's and VASP's mean charges of an element differed by 0.01 e in the median, and by about 0.3 e at most, in perchlorates, where our DFT code's match a calculation with all the electrons."}, "notes": ["Sites are numbered by element in the order of the structure's list, and are given only where an element's atoms differ by 0.05 e or more.", "A Bader charge is not an oxidation state: in a salt it's usually smaller, and in an alloy it also counts how the atoms share the space.", "Our own script averages the atoms' charges, and gives any maximum of the density on a bond between two like atoms of a non-metal or metalloid to those atoms.", "Electrons between the atoms, as in an electride, count as an atom's unless the density has a maximum there.", "The values leave out spin–orbit coupling.", "The remaining notes are on the crystal's structure and ground state.", "r²SCAN puts grey tin, the reference for Sn, about 0.1 eV per atom too far below white tin, the metal (against the real difference in Mehl et al., arXiv:2010.07168). So a metal's formation energy can be about 0.1 eV too high for each Sn atom, as our fit to measured intermetallics also finds, with a wide scatter. That changes its energy above the hull only where elemental Sn is a competing phase."], "values": {"mean_charges_e": {"Ba": 1.26, "Ag": -0.23, "Sn": 0.03}, "charges_of_unlike_sites_e": {"Ag1": -0.2, "Ag2": -0.26, "Sn1": 0.14, "Sn2": 0.0}, "mean_basin_volumes_Å3": {"Ba": 28.1, "Ag": 21.5, "Sn": 24.5}}, "structure": {"cell": {"a": 7.948, "c": 4.664}, "sites": [["Ba", "1a", 0, 0, 0], ["Ag", "3j", 0.5416, 0.4584, 0], ["Ag", "3k", 0.2097, 0.7903, 0.5], ["Sn", "1c", "1/3", "2/3", 0], ["Sn", "3k", 0.8013, 0.1987, 0.5]], "relaxed_in": "r²SCAN", "starting_structure": "a calculated one from the Alexandria database"}, "ground_state": {"method": "r²SCAN", "program": "our DFT code", "energy_above_hull_meV_per_atom": 88, "magnetic_order": "none"}, "run_times": {"this_property": ["Our DFT code, r²SCAN single point with Bader charges (11 atoms, 539 k-points): 49 s on 4 vCPUs (AMD EPYC)."]}}